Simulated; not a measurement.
{"formula": "Sc6PtAs2S3", "space_group": "C2/m", "property": "electric field gradients and quadrupole couplings", "method": {"name": "r²SCAN", "program": "dft", "known_error": "In our tests on 74 crystals, 83 quadrupole couplings of various elements lay typically 10% from the measured ones, and within 25% four times in five, though small ones can be far off."}, "notes": ["The gradients are for atoms at rest. Vzz is the tensor's principal value of largest size. A coupling is the size of eQVzz/h, for the isotope's tabulated quadrupole moment Q (Stone, IAEA, INDC(NDS)-0833, 2021). A site's number counts its element's sites in the structure's order.", "Spin–orbit coupling is left out, which can move the gradients at and beside Pt. In our tests it moved some heavy elements' by next to nothing, and Bi's in Bi₂Se₃ by over half."], "caution": "Some of these results are doubtful; see the notes after them.", "values": {"sites": {"Sc1": {"Vzz_1e21_V_per_m2": -1.12, "asymmetry": 0.22, "isotope": "45Sc", "quadrupole_coupling_size_MHz": 5.95, "highest_NQR_line_MHz": 1.27}, "Sc2": {"Vzz_1e21_V_per_m2": 0.22, "asymmetry": 0.08, "isotope": "45Sc", "quadrupole_coupling_size_MHz": 1.16, "highest_NQR_line_MHz": 0.248}, "Sc3": {"Vzz_1e21_V_per_m2": -0.23, "asymmetry": 0.93, "isotope": "45Sc", "quadrupole_coupling_size_MHz": 1.23, "highest_NQR_line_MHz": 0.24}, "Pt": {"Vzz_1e21_V_per_m2": null}, "As": {"Vzz_1e21_V_per_m2": -0.82, "asymmetry": 0.46, "Vzz_axis": "along b", "isotope": "75As", "quadrupole_coupling_size_MHz": 6.19, "highest_NQR_line_MHz": 3.2}, "S1": {"Vzz_1e21_V_per_m2": -1.08, "asymmetry": 0.7, "isotope": "33S", "quadrupole_coupling_size_MHz": 1.81, "highest_NQR_line_MHz": 0.977}, "S2": {"Vzz_1e21_V_per_m2": -1.03, "asymmetry": 0.16, "isotope": "33S", "quadrupole_coupling_size_MHz": 1.72, "highest_NQR_line_MHz": 0.865}}}, "structure": {"cell": {"a": 16.596, "b": 3.752, "c": 7.62, "beta": 104.37}, "sites": [["Sc", "4i", 0.167, 0, 0.0795], ["Sc", "4i", 0.1679, 0, 0.5816], ["Sc", "4i", 0.4971, 0, 0.2484], ["Pt", "2a", 0, 0, 0], ["As", "4i", 0.3349, 0, 0.6695], ["S", "2c", 0, 0, 0.5], ["S", "4i", 0.3303, 0, 0.1689]], "relaxed_in": "r²SCAN", "starting_structure": "a calculated one from the Alexandria database"}, "ground_state": {"method": "r²SCAN", "program": "dft", "energy_above_hull_meV_per_atom": 66, "magnetic_order": "none"}, "notes_on_the_results": {"notes": ["In 10²¹ V/m², Vzz comes out as −23.7 (asymmetry 0.00) at Pt. That isn't given as a value, since it's what is left of large parts that cancel, on which our codes have disagreed.", "At As, a coarser mesh of k-points changes the gradient by 6%.", "By Löwdin's projections, As's p orbital along the axis of Vzz holds 1.38 electrons, and the two across it 1.39 each on average. These counts move charge from anions to cations, so they compare only between sites with like neighbours, and to about 0.03 electron. In our tests an imbalance of under 0.2 electron followed the gradient poorly.", "At Sc1, Sc2, Sc3, S1 and S2, a coarser mesh of k-points may change the gradient by up to a quarter, or by 0.04 × 10²¹ V/m² where it is small.", "Where the asymmetry is near 1, Vzz's sign and axis say little."]}, "run_times": {"this_property": ["r²SCAN single point with electric field gradients, 2 runs (12 atoms): 16 s (450 k-points) and 29 s (972 k-points) on 16 vCPUs (AMD EPYC).", "r²SCAN single point (12 atoms, 450 k-points): 24 s on 16 vCPUs (AMD EPYC).", "Together these used 18 vCPU-minutes."]}}